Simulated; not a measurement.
{"material": "P-3m1 Ca(OH)₂(0001) on monolayer SnS₂", "what": "A dielectric film's permittivity, and the inverse capacitance of its ideal interface, calculated in r²SCAN+rVV10", "check_against_measurements": "The interface capacitance from this method failed its check against measurements, so it is only an ideal, abrupt interface's and shouldn't be taken for a real device's. On six measured capacitors it did worse than guessing, being about 60 m²/F too low for two of amorphous Al₂O₃, for which sapphire stood in, and from 7 too low to 9 too high for the others. The permittivities were far better than guessing, but also missed the bars that were set beforehand: the static one through a few crystals with soft modes, and the electronic one narrowly.", "cell": {"method": "Both lattices are from r²SCAN+rVV10 in VASP, and the channel is strained to fit the film. This is the pair's smallest fit, whose faces needn't be those that would grow. The learned potential PET-MAD, with D3's dispersion, relaxed 32 placings and chose the endings and how the two lie, on a thicker channel that was then cut to one layer. r²SCAN+rVV10 in our DFT code then relaxed the stack to 0.01 eV/Å, within any symmetry that it nearly had, and with the channel's furthest plane of atoms held where that potential left it. The DFT runs have no spin. It wasn't searched for unstable modes, and nothing tests whether the two would react.", "film": {"bulk_lattice_lengths_A": [3.573, 3.573, 4.729], "atoms": 25, "thickness_between_outer_atoms_A": 23.2, "plane_at_the_interface_before_relaxing": "1 H"}, "channel": {"bulk_lattice_lengths_A": [3.664, 3.664, 5.928], "atoms": 3, "thickness_between_outer_atoms_A": 3.0, "plane_at_the_interface_before_relaxing": "1 S", "strain_in_the_plane": "−2.5% and −2.5%"}, "shortest_distance_across": "2.88 Å, from the channel's S to the film's H"}, "with_frozen_ions": {"method": "r²SCAN+rVV10, with electrons drawn in by a charged sheet over the film. The ions are frozen.", "program": "our DFT code", "no_value": "The gate changed the filling of the film's own levels by more than our limit, which is 2% of the added carriers. That says nothing of a real stack's leakage, since this functional's gaps are too narrow and the levels may belong to the film's cut faces."}, "bulk_crystal": {"method": "The dielectric response of the film's bulk crystal in r²SCAN+rVV10, along the film's normal, at 0 K and in a fixed cell", "program": "our DFT code", "known_error": "Against measurements, the electronic value was 5% too high on average (41 crystals). The static one was a median of 5% off (43), but up to 60% too high where a mode is soft, and over three times too high in rutile.", "warnings": ["Some of these results are doubtful; see the notes after them."], "pressure_at_this_lattice_GPa": 0.1, "static_permittivity": 4.34, "electronic_permittivity": 2.49, "notes_on_the_results": {"warnings": ["The static dielectric tensor may be off by 0.2% because a polar mode is soft. Rerun with .accuracy('high') and without any SCF tolerance, then compare the two tensors."]}}, "structure": {"about": "As relaxed above. The first 25 atoms are the film's.", "cell_in_the_plane_A": [[3.573, 0.0], [-1.786, 3.094]], "symbols": "H O Ca O H H O Ca O H H O Ca O H H O Ca O H H O Ca O H S Sn S", "positions_A": "1.79 1.03 34.22; 1.79 1.03 33.26; -1.79 3.09 32.13; 0.00 2.06 30.98; 0.00 2.06 30.02; 1.79 1.03 29.47; 1.79 1.03 28.50; 0.00 0.00 27.36; 0.00 2.06 26.22; 0.00 2.06 25.26; 1.79 1.03 24.71; 1.79 1.03 23.74; 0.00 0.00 22.60; 0.00 2.06 21.46; 0.00 2.06 20.50; 1.79 1.03 19.95; 1.79 1.03 18.99; 0.00 0.00 17.85; 0.00 2.06 16.70; 0.00 2.06 15.74; 1.79 1.03 15.19; 1.79 1.03 14.23; 0.00 0.00 13.09; 0.00 2.06 11.96; 0.00 2.06 11.00; 0.00 2.06 6.00; 1.79 1.03 7.49; 0.00 0.00 8.99"}, "run_times": ["structure search with the learned potential PET-MAD and D3 (31 atoms): 106 s on 16 vCPUs (AMD EPYC).", "r²SCAN+rVV10 relaxation of the stack in our DFT code (28 atoms): 24 s on 16 vCPUs (AMD EPYC).", "r²SCAN+rVV10 gating of the stack with frozen ions in our DFT code (28 atoms): 38 s on 16 vCPUs (AMD EPYC).", "r²SCAN+rVV10 dielectric response of the bulk crystal in our DFT code (5 atoms): 19 s on 16 vCPUs (AMD EPYC)."]}